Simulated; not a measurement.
{"formula": "HfO2", "crystal": "monoclinic HfO2", "space_group": "P2_1/c", "property": "how much a point defect lowers the lattice thermal conductivity", "of": {"defect": "C on O's site", "site": "4e (0.4295, 0.1655, 0.6568)", "charge": -2, "unpaired_electrons": 0, "guest's_distance_from_that_site_in_r²SCAN_Å": 0.26, "masses_amu": {"C": 12.0, "O": 16.0}, "1e20_per_cm3_as_percent_of_the_atoms": 0.11}, "series": ["Defects on O's site in monoclinic HfO2, at a charge of −2, as scatterers of heat", "C on O's site in monoclinic HfO2, at each charge, as a scatterer of heat", "C on O's site in different crystals, at a charge of −2, as a scatterer of heat"], "method": {"programs": "VASP 6.6.1 for the forces, phono3py 4.13 for three-phonon scattering and the Boltzmann equation, FourPhonon 1.3 for four-phonon scattering, and our own scripts for the sum over the three lowest branches, isotope scattering (by Tamura's formula), relaxations, force constants and T-matrix", "steps": ["The defect's spin and starting structure were taken from a separate search of ours in VASP, among several structures. By that search's energies in r²SCAN, set against HSE06's band edges, this is its stable charge for Fermi levels from 3.56 to 5.68 eV above the valence-band top, in a gap of 5.68 eV.", "It was relaxed in r²SCAN in supercells of 72 and 144 sites, and from r²SCAN's structure in HSE06 and in PBEsol in 72, each at that method's own lattice constants, in a uniform background charge. Its distances and stretching constants are given for the large supercell in r²SCAN, and for the small one in the other two.", "In each of those, force constants were calculated for the guest and its first neighbours, and for any far-moved or spin-bearing atoms and their neighbours, by moves of ±0.02 Å, with symmetry used for equivalent atoms. In r²SCAN's small supercell that was done for the nearest 14 atoms, out to about the second neighbours, and every method takes the outer ones' part from there. HSE06 and PBEsol take the change from the small supercell to the large one from r²SCAN. Further out, to about 9 Å, the change in the force constants comes from the defect's strain and the pure crystal's third-order constants.", "Each phonon's rate of scattering is the T-matrix's, which holds to all orders for one defect in an endless crystal (after Mingo and others, 2010). It's averaged over the defect's orientations, multiplied by the concentration, and added to the phonon's other rates. A rate that is given for a frequency is a weighted mean over the phonons within about 12% of it, each scaled to it as the fourth power (or within about 20% and as the square, for the pure crystal's). So near a sharp resonance it can be far from the rate at that very frequency. Mass and bonds interfere, so their separate parts don't add up to the whole. A resonance here is a frequency at which one scattering channel's phase shift rises through an odd multiple of π/2, where that channel scatters as strongly as it can. It may be sharp or very broad, and is counted only if the shift goes on by at least 0.1π before it falls back. The shifts are found with the crystal's spectrum smoothed over about 0.2% of its highest frequency, so a resonance that needs a sharper feature of that spectrum, such as a flat band's edge, isn't counted. In 200 tests on coarser grids of frequencies and wavevectors, 96% gave the same result within 3%. In the others the lowest resonance moved by up to 60%, or was found on only one grid.", "The pure crystal was relaxed in each method, at 0 K and with no thermal expansion. HSE06's was relaxed in r²SCAN with the hybrid's change in the forces and stress added, as found in a supercell of 72 atoms.", "Its harmonic force constants come from moving each atom by ±0.02 Å, in r²SCAN in a supercell of 144 atoms. HSE06's and PBEsol's are those, plus the method's own difference from r²SCAN in 72 atoms. Each supercell has one k-point, away from Γ, and a cutoff of 420 eV. The dipoles' long-range part has VASP's Born charges in PBEsol, and the electronic permittivity in r²SCAN from our DFT code. It's multiplied by 1.03 in HSE06 and 0.92 in PBEsol, as fitted to their distant force constants.", "Its third- and fourth-order constants were fitted to the forces in small, randomly shaken supercells, in r²SCAN and in PBEsol. HSE06 has no fit of its own. It takes r²SCAN's, with the third order multiplied by 1.02, the ratio of the two methods' cubic forces in one shaken supercell.", "The conductivity is the lattice's alone, with three-phonon, four-phonon and natural isotope scattering, and is a mean over directions unless one is named. Relaxation times were summed over a mesh of 2,197 wavevectors, except in the three lowest branches, which our own script summed over 6,000 distinct ones that crowd towards Γ. There the three- and four-phonon rates are interpolated, with the three-phonon ones near Γ calculated on meshes two and four times as fine. For longer waves than were calculated, both are taken to fall as the square of the frequency. What the full solution of the Boltzmann equation adds to the relaxation times' result was taken from a mesh of 125 wavevectors, and the tunnelling between branches was added."], "known_error": "This method missed our pass mark against measurements at 300 K. For 11 impurities that give few free carriers, r²SCAN's added thermal resistivity is typically off by a factor of 1.6, either way, where the mark was 1.5. The worst three are off by 2.5 to 3, and the conductivity itself typically by 22%. Of 21 pairs of their samples that differ clearly, 15 are in the right order. A twelfth impurity gave no result. No oxide is in that check. It's much worse for dopants that give free carriers. For five in Si, 3C-SiC and GaN, the measured added resistivity is typically four times r²SCAN's, and can be far more, probably because the carriers' own scattering is left out. So these values aren't those of a crystal with that many free carriers. The change in the force constants is cut off beyond the nearest atoms, in every method alike. Against r²SCAN's own forces for a frozen sound wave, on ten dopants, that put the bonds' part of the scattering off by about 10% in the middle of the acoustic band, and by a typical factor of 1.5 (2.7 at worst) at the lowest frequencies tested, either way. Against published calculations of 12 defects, r²SCAN's added resistivity is within 40% for nine. For three shallow dopants it's about two to four times smaller than theirs, which we haven't explained."}, "results": {"r²SCAN": {"mean_conductivity_at_300_K_without_free_carriers_W_per_m_K": {"pure": 13.1, "1e17 per cm³": 13.1, "1e18 per cm³": 13.0, "1e19 per cm³": 12.8, "1e20 per cm³": 11.1, "1e21 per cm³": 6.7}, "defects_per_cm3_that_lower_it_by": {"a tenth": 6e+19, "half": "over 1e21"}, "with_1e20_defects_per_cm3": {"fall_at_300_K_percent": 15, "added_thermal_resistivity_at_300_K_m_K_per_kW": 13, "conductivity_at_300_K_with_part_of_the_scattering_W_per_m_K": {"the change of mass alone": 13.1, "the change of the bonds alone": 11.1}, "other_conductivities_W_per_m_K": {"along a, at 300 K": {"pure": 13.1, "with_defects": 11.1}, "along b, at 300 K": {"pure": 14.9, "with_defects": 12.8}, "across a and b, at 300 K": {"pure": 11.2, "with_defects": 9.58}, "at 200 K": {"pure": 21.7, "with_defects": 16.7}, "at 400 K": {"pure": 9.51, "with_defects": 8.5}, "at 600 K": {"pure": 6.32, "with_defects": 5.9}, "with boundaries that limit free paths to 20 nm, at 300 K": {"pure": 5.41, "with_defects": 4.81}, "with boundaries that limit free paths to 100 nm, at 300 K": {"pure": 8.42, "with_defects": 7.14}, "with boundaries that limit free paths to 1000 nm, at 300 K": {"pure": 11.4, "with_defects": 9.54}}, "below_which_half_of_the_heat_is_carried_by_relaxation_times_at_300_K": {"frequency_THz": {"pure": 2.3}, "free_path_nm": {"pure": 41}}, "mean_scattering_rates_of_phonons_at_300_K_per_ns": {"1.5 THz": {"by_the_defects": 3.0, "by_their_mass_alone": 0.00061, "by_their_bonds_alone": 3.1, "in_the_pure_crystal": 40}, "2 THz": {"by_the_defects": 14, "by_their_mass_alone": 0.0018, "by_their_bonds_alone": 15, "in_the_pure_crystal": 61}, "3 THz": {"by_the_defects": 63, "by_their_mass_alone": 0.0092, "by_their_bonds_alone": 66, "in_the_pure_crystal": 120}, "4 THz": {"by_the_defects": 53, "by_their_mass_alone": 0.058, "by_their_bonds_alone": 54, "in_the_pure_crystal": 180}, "6 THz": {"by_the_defects": 64, "by_their_mass_alone": 1.0, "by_their_bonds_alone": 66, "in_the_pure_crystal": 330}, "8 THz": {"by_the_defects": 93, "by_their_mass_alone": 15, "by_their_bonds_alone": 88, "in_the_pure_crystal": 670}}}, "lowest_resonance": {"frequency_THz": 8.1}, "the_guest's_neighbours": [{"to": "1 Hf", "distance_Å": 2.01, "stretching_constant_eV_per_Å2": 16.2}, {"to": "1 Hf", "distance_Å": 2.02, "stretching_constant_eV_per_Å2": 14.2}, {"to": "1 Hf", "distance_Å": 2.07, "stretching_constant_eV_per_Å2": 10.1}, {"to": "1 O", "distance_Å": 2.66, "stretching_constant_eV_per_Å2": 4.8}, {"to": "1 O", "stretching_constant_eV_per_Å2": 4.4}], "O's_neighbours_in_the_pure_crystal": [{"to": "1 Hf", "distance_Å": 2.03, "stretching_constant_eV_per_Å2": 7.6}, {"to": "1 Hf", "distance_Å": 2.04, "stretching_constant_eV_per_Å2": 6.7}, {"to": "1 Hf", "distance_Å": 2.13, "stretching_constant_eV_per_Å2": 3.9}, {"to": "1 O", "distance_Å": 2.52, "stretching_constant_eV_per_Å2": 4.9}, {"to": "1 O", "distance_Å": 2.56, "stretching_constant_eV_per_Å2": 4.6}], "principal_stiffnesses_against_moving_that_atom_alone_eV_per_Å2": {"C": [21.8, 40.5], "O in the pure crystal": [5.1, 15.2, 26.8]}}, "HSE06": {"mean_conductivity_at_300_K_without_free_carriers_W_per_m_K": {"pure": 13.0, "1e17 per cm³": 13.0, "1e18 per cm³": 13.0, "1e19 per cm³": 12.7, "1e20 per cm³": 10.9, "1e21 per cm³": 6.46}, "defects_per_cm3_that_lower_it_by": {"a tenth": 5.3e+19, "half": 9.7e+20}, "with_1e20_defects_per_cm3": {"fall_at_300_K_percent": 16, "added_thermal_resistivity_at_300_K_m_K_per_kW": 15, "conductivity_at_300_K_with_part_of_the_scattering_W_per_m_K": {"the change of mass alone": 13.0, "the change of the bonds alone": 10.9}, "other_conductivities_W_per_m_K": {"along a, at 300 K": {"pure": 13.2, "with_defects": 11.0}, "along b, at 300 K": {"pure": 14.6, "with_defects": 12.3}, "across a and b, at 300 K": {"pure": 11.4, "with_defects": 9.54}, "at 200 K": {"pure": 21.7, "with_defects": 16.3}, "at 400 K": {"pure": 9.49, "with_defects": 8.37}, "at 600 K": {"pure": 6.31, "with_defects": 5.85}, "with boundaries that limit free paths to 20 nm, at 300 K": {"pure": 5.4, "with_defects": 4.77}, "with boundaries that limit free paths to 100 nm, at 300 K": {"pure": 8.4, "with_defects": 7.02}, "with boundaries that limit free paths to 1000 nm, at 300 K": {"pure": 11.3, "with_defects": 9.36}}, "below_which_half_of_the_heat_is_carried_by_relaxation_times_at_300_K": {"frequency_THz": {"pure": 2.3}, "free_path_nm": {"pure": 41}}, "mean_scattering_rates_of_phonons_at_300_K_per_ns": {"1.5 THz": {"by_the_defects": 3.4, "by_their_mass_alone": 0.00057, "by_their_bonds_alone": 3.6, "in_the_pure_crystal": 40}, "2 THz": {"by_the_defects": 18, "by_their_mass_alone": 0.0017, "by_their_bonds_alone": 19, "in_the_pure_crystal": 61}, "3 THz": {"by_the_defects": 69, "by_their_mass_alone": 0.0084, "by_their_bonds_alone": 71, "in_the_pure_crystal": 120}, "4 THz": {"by_the_defects": 55, "by_their_mass_alone": 0.054, "by_their_bonds_alone": 56, "in_the_pure_crystal": 190}, "6 THz": {"by_the_defects": 66, "by_their_mass_alone": 0.97, "by_their_bonds_alone": 67, "in_the_pure_crystal": 330}, "8 THz": {"by_the_defects": 91, "by_their_mass_alone": 14, "by_their_bonds_alone": 87, "in_the_pure_crystal": 670}}}, "lowest_resonance": {"frequency_THz": 3.0}, "the_guest's_neighbours": [{"to": "1 Hf", "distance_Å": 2.0, "stretching_constant_eV_per_Å2": 16.5}, {"to": "1 Hf", "distance_Å": 2.02, "stretching_constant_eV_per_Å2": 13.8}, {"to": "1 Hf", "distance_Å": 2.06, "stretching_constant_eV_per_Å2": 10.8}, {"to": "1 O", "distance_Å": 2.65, "stretching_constant_eV_per_Å2": 5.0}, {"to": "1 O"}], "O's_neighbours_in_the_pure_crystal": [{"to": "1 Hf", "distance_Å": 2.03, "stretching_constant_eV_per_Å2": 7.2}, {"to": "1 Hf", "distance_Å": 2.04, "stretching_constant_eV_per_Å2": 6.5}, {"to": "1 Hf", "distance_Å": 2.12, "stretching_constant_eV_per_Å2": 4.1}, {"to": "1 O", "distance_Å": 2.52, "stretching_constant_eV_per_Å2": 5.0}, {"to": "1 O", "distance_Å": 2.55, "stretching_constant_eV_per_Å2": 5.0}], "principal_stiffnesses_against_moving_that_atom_alone_eV_per_Å2": {"C": [4.9, 22.6, 41.3], "O in the pure crystal": [15.7, 27.0]}}, "PBEsol": {"mean_conductivity_at_300_K_without_free_carriers_W_per_m_K": {"pure": 13.2, "1e17 per cm³": 13.2, "1e18 per cm³": 13.2, "1e19 per cm³": 12.9, "1e20 per cm³": 11.0, "1e21 per cm³": 6.42}, "defects_per_cm3_that_lower_it_by": {"a tenth": 5e+19, "half": 9.1e+20}, "with_1e20_defects_per_cm3": {"fall_at_300_K_percent": 17, "added_thermal_resistivity_at_300_K_m_K_per_kW": 15, "conductivity_at_300_K_with_part_of_the_scattering_W_per_m_K": {"the change of mass alone": 13.2, "the change of the bonds alone": 11.0}, "other_conductivities_W_per_m_K": {"along a, at 300 K": {"pure": 13.0, "with_defects": 10.8}, "along b, at 300 K": {"pure": 15.4, "with_defects": 12.9}, "across a and b, at 300 K": {"pure": 11.3, "with_defects": 9.37}, "at 200 K": {"pure": 22.2, "with_defects": 16.5}, "at 400 K": {"pure": 9.56, "with_defects": 8.39}, "at 600 K": {"pure": 6.33, "with_defects": 5.84}, "with boundaries that limit free paths to 20 nm, at 300 K": {"pure": 5.37, "with_defects": 4.71}, "with boundaries that limit free paths to 100 nm, at 300 K": {"pure": 8.44, "with_defects": 7.0}, "with boundaries that limit free paths to 1000 nm, at 300 K": {"pure": 11.4, "with_defects": 9.36}}, "below_which_half_of_the_heat_is_carried_by_relaxation_times_at_300_K": {"frequency_THz": {"pure": 2.3}, "free_path_nm": {"pure": 42}}, "mean_scattering_rates_of_phonons_at_300_K_per_ns": {"1.5 THz": {"by_their_mass_alone": 0.00064, "by_their_bonds_alone": 4.7, "in_the_pure_crystal": 40}, "2 THz": {"by_the_defects": 28, "by_their_mass_alone": 0.0019, "by_their_bonds_alone": 30, "in_the_pure_crystal": 60}, "3 THz": {"by_the_defects": 65, "by_their_mass_alone": 0.011, "by_their_bonds_alone": 66, "in_the_pure_crystal": 120}, "4 THz": {"by_the_defects": 52, "by_their_mass_alone": 0.07, "by_their_bonds_alone": 53, "in_the_pure_crystal": 180}, "6 THz": {"by_the_defects": 75, "by_their_mass_alone": 1.1, "by_their_bonds_alone": 75, "in_the_pure_crystal": 320}, "8 THz": {"by_the_defects": 110, "by_their_mass_alone": 16, "by_their_bonds_alone": 110, "in_the_pure_crystal": 670}}}, "lowest_resonance": {"frequency_THz": 7.9}, "the_guest's_neighbours": [{"to": "1 Hf", "distance_Å": 2.02, "stretching_constant_eV_per_Å2": 15.2}, {"to": "1 Hf", "distance_Å": 2.03, "stretching_constant_eV_per_Å2": 13.3}, {"to": "1 Hf", "distance_Å": 2.09, "stretching_constant_eV_per_Å2": 9.1}, {"to": "1 O", "distance_Å": 2.64, "stretching_constant_eV_per_Å2": 4.6}, {"to": "1 O"}], "O's_neighbours_in_the_pure_crystal": [{"to": "1 Hf", "distance_Å": 2.03, "stretching_constant_eV_per_Å2": 7.2}, {"to": "1 Hf", "distance_Å": 2.04, "stretching_constant_eV_per_Å2": 6.7}, {"to": "1 Hf", "distance_Å": 2.12, "stretching_constant_eV_per_Å2": 4.1}, {"to": "1 O", "distance_Å": 2.52, "stretching_constant_eV_per_Å2": 4.6}, {"to": "1 O", "distance_Å": 2.56}], "principal_stiffnesses_against_moving_that_atom_alone_eV_per_Å2": {"C": [5.7, 19.5, 37.6], "O in the pure crystal": [4.8, 14.6, 26.2]}}}, "structure": {"host": {"cell_in_Å": {"r²SCAN": {"a": 5.09, "b": 5.158, "c": 5.266, "β": 99.473}, "HSE06": {"a": 5.091, "b": 5.147, "c": 5.263, "β": 99.523}, "PBEsol": {"a": 5.075, "b": 5.156, "c": 5.243, "β": 99.625}}, "sites_in_r²SCAN": [["Hf", "4e", 0.2237, 0.0417, 0.2922], ["O", "4e", 0.0523, 0.7422, 0.5209], ["O", "4e", 0.4295, 0.1655, 0.6568]], "starting_structure": "a measured one from the Crystallography Open Database"}, "the_guest's_place_in_r²SCAN_as_fractions_of_the_cell": [0.408, 0.139, 0.69], "nearby_atoms_in_r²SCAN_in_Å_from_the_guest_with_x_along_a_and_y_in_the_plane_of_a_and_b": [["C", 0.0, 0.0, 0.0], ["Hf", -1.04, 1.62, 0.54], ["Hf", 1.8, -0.91, 0.09], ["Hf", -0.54, -0.47, -1.95], ["O", -2.32, 0.64, -1.13], ["O", 1.19, -1.55, -1.86], ["O", 0.79, -2.6, 0.75], ["O", -1.7, -2.11, -0.91], ["O", -0.4, 1.18, 2.59], ["O", 0.68, 2.76, 0.84], ["O", 2.53, 0.55, 1.53], ["O", 0.58, 1.02, -2.8], ["O", -2.66, 0.55, 1.54], ["O", 2.95, 0.62, -1.09], ["Hf", -3.17, -0.9, 0.08], ["O", -2.08, -1.97, 1.7], ["Hf", -1.43, -0.47, 3.08]]}, "notes": {"on all the methods": ["These values are for this defect alone, spread at random, with no clusters or precipitates. The higher concentrations may be far more than the crystal can dissolve.", "A charged defect comes with free carriers or with other defects that balance its charge, and their own scattering is left out, as is any heat that carriers conduct. For a shallow dopant, the free carriers can scatter more than the dopant does.", "The charge's pull on the ions is included only within the supercell. In 16 tests in r²SCAN, carrying it on to 11 Å by Coulomb's law typically raised the added resistivity by about 10% (from −4 to +21%), so it's probably a little low here, unless other charges screen that pull. The rates at the lowest frequencies typically rose by half, and at most nearly threefold, while some others fell. In 56 more tests it moved the lowest resonance by over 10% in about a tenth, and at most by a factor of two.", "Spin–orbit coupling is left out.", "In r²SCAN, the added resistivity at 1e20 per cm³ changes by 0.76% without the finest mesh of wavevectors, by relaxation times, and by 3.6% if the second neighbours' own force constants come from the strain alone.", "One of the pure crystal's shear moduli can be found from its long waves in two ways, which elasticity requires to agree. As speeds of sound, they differ by 9% in r²SCAN, probably from errors in the supercell's most distant force constants. ", "The fit of r²SCAN's third-order constants leaves 9.4% of the cubic forces unexplained, against 3 to 6% in most of our crystals, so the pure crystal's scattering is less sure.", "The pure crystal's own force constants and scattering rates were calculated once beforehand, in 731 core-hours, which the runs below leave out.", "VASP prints its BRMIX warning once in a charged cell's first, rough run, since that starts from neutral atoms' density. That one is harmless."]}, "run_times": ["r²SCAN relaxation in VASP (72 atoms): 749 s on 16 vCPUs (AMD EPYC).", "r²SCAN force constants in VASP, 3 runs (72 atoms): 1,539 to 2,120 s each on 16 vCPUs (AMD EPYC).", "the change in the force constants, and the supercell's stability, 4 runs: 1 to 3 s each on 4 vCPUs (AMD EPYC, Intel Xeon).", "r²SCAN relaxation in VASP (144 atoms): 966 s on 32 vCPUs (AMD EPYC).", "r²SCAN force constants in VASP, 3 runs (144 atoms): 1,798 to 3,222 s each on 32 vCPUs (AMD EPYC).", "the T-matrix, and the Boltzmann equation in phono3py, 3 runs: 116 to 187 s each on 16 vCPUs (AMD EPYC, Intel Xeon).", "the scattering's phase shifts, for any resonances, 3 runs: 56 to 102 s each on 16 vCPUs (AMD EPYC, Intel Xeon).", "HSE06 relaxation in VASP (72 atoms): 1,020 s on 16 vCPUs (Intel Xeon).", "HSE06 force constants in VASP, 6 runs (72 atoms): 1,246 to 2,584 s each on 16 vCPUs (AMD EPYC, Intel Xeon).", "PBEsol relaxation in VASP (72 atoms): 181 s on 16 vCPUs (AMD EPYC).", "PBEsol force constants in VASP (72 atoms): 1,443 s on 16 vCPUs (AMD EPYC)."]}